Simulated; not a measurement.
{"material": "amorphous Sb₂₅Ge₇Te₆₈", "family": "selector and phase-change alloys", "design": {"base": "Te", "second": "Sb", "second_percent": 25, "third": "Ge", "third_percent": 7, "fourth": null, "fourth_percent": 0}, "nominal_atomic_percent": {"Ge": 7.0, "Sb": 25.0, "Te": 68.0}, "method": "One cell of this glass, which learned potentials quenched from the melt and DFT then relaxed. One cell's values scatter about the glass's. The melts were cooled under a load, which was chosen to bring six trial glasses near their measured densities. So fast a quench leaves more disorder than a real glass has, and the composition may really crystallise or unmix. The cells were relaxed in r²SCAN+rVV10 at one k-point, without spin, first by VASP and then more tightly by our DFT code, which moved this cell's atoms by up to 1.26 Å. The density, the neighbours, the spectrum and HSE06's levels are our DFT code's, of the cells as it left them. The moduli, the formation energy and any dielectric constant are VASP's, of the cells as VASP had left them. A cell counts as relaxed if no force is over 0.15 eV/Å. A learned potential proposes how the ions follow a strain or a field, and directions in which it slides are pinned. That can leave one cell's modulus a fifth too high. The moduli are Voigt's averages, an upper bound. Neighbours are counted within 0.4 Å of the sum of their covalent radii but not across four-membered rings, and their means are over the atoms. The mean bond length averages each kind of bond's median. The formation energy is from the elements' crystals and molecules, whose runs had their own cutoff and k-meshes, with no correction. The electrons' responses are plain r²SCAN's. The spectrum is our DFT code's, of independent electrons on a 2×2×2 mesh, with the empty bands raised by HSE06's shift. Tauc's line is fitted where α is 100,000 to 400,000 per cm. The index is at 1550 nm, from that spectrum alone. The index leaves out the defects' absorption, below the Tauc gap or under 0.25 eV in r²SCAN. From that cut up to the foot of the range of Tauc's fit, or to 0.2 eV above the cut if that is higher, ε₂ is capped by a curve of Tauc's form, (1 − cut/E)², which is scaled to meet the spectrum there, so that ε₂ falls to zero with no step. That shape is a choice. The cut, and the share of ε₂ that the cap keeps, are the whole glass's. A nearly gapless cell's index can be a fifth from the others'.", "check_against_measurements": {"summary": "Against measurements on chalcogenide films and glasses, this method's mean error, and its root-mean-square error in a change, were: density 3% low and 4% (32 cases, and 1 with no value); Young's modulus 14% low and 20% (32 cases); index 7% high and 11% (18 cases); dielectric constant κ 4% high and 24% (8 cases, and 2 with no value); Tauc gap 22% low and 29% (27 cases). Over amorphous materials of all sorts, they were 1% high and 2% for 50 bond lengths, and 1% high and 13% for 53 coordination numbers. Between like materials the Tauc gap did no better than predicting no change. There were too few cases to judge dielectric constant κ. No formation energy or thermal conductivity was compared. The check didn't have the cap on the spectrum, or our DFT code's relaxation, spectra and levels, so the errors with those are untested.", "properties": {"density": {"bar": "met", "least_change_taken_as_resolved": "10%"}, "Young's modulus": {"bar": "missed, with an error in a change of 20%, against a bar of 13% and 44% for predicting no change", "least_change_taken_as_resolved": "22%"}, "refractive index": {"bar": "missed, with an error in a change of 11%, against a bar of 3.5% and 22% for predicting no change", "least_change_taken_as_resolved": "13%"}, "mean bond length": {"bar": "missed, with an error in a change of 2.7% among films, against a bar of 2% and 22% for predicting no change", "least_change_taken_as_resolved": "4%"}, "mean coordination number": {"bar": "missed, with an error in a change of 13% (15% among films), against a bar of 10% and 69% for predicting no change", "least_change_taken_as_resolved": "17%"}}, "failed": {"Tauc gap, between like materials": "an error in a change of 29%, against a bar of 9% and 24% for predicting no change"}}, "atoms_in_the_cell": {"Ge": 7, "Sb": 24, "Te": 66}, "density_g_per_cm3": 5.648, "youngs_modulus_gpa": null, "mean_coordination": 2.536, "mean_bond_length_angstrom": 2.818, "formation_energy_ev_per_atom": 0.028, "refractive_index": 4.455, "tauc_gap_ev": 0.74, "bulk_modulus_gpa": null, "shear_modulus_gpa": null, "hse06_gap_between_levels_at_gamma_ev": null, "failures": ["It gave no response to a field. As VASP had left it, its gap in r²SCAN is under 0.25 eV, which is too narrow for a finite field."], "structure_from_the_learned_potential": {"cubic_cell_side_angstrom": 14.887, "positions_angstrom": {"Ge": [[5.034, 4.044, 9.497], [3.593, 14.688, 13.758], [3.797, 6.035, 6.477], [3.273, 9.265, 4.918], [8.69, 3.7, 10.214], [0.92, 3.116, 7.114], [10.84, 7.215, 0.061]], "Sb": [[3.59, 8.206, 9.279], [9.474, 4.891, 3.495], [14.163, 11.482, 10.348], [3.457, 2.966, 2.107], [7.04, 2.931, 5.769], [7.846, 7.643, 12.275], [12.32, 3.187, 9.911], [0.005, 7.825, 11.578], [12.081, 11.003, 7.121], [7.572, 0.387, 2.847], [3.723, 13.033, 2.737], [3.64, 6.077, 12.754], [8.401, 11.542, 5.502], [6.838, 1.616, 13.256], [0.162, 4.958, 0.504], [12.349, 7.261, 6.102], [11.125, 9.5, 11.444], [1.128, 14.765, 14.821], [14.143, 11.359, 1.941], [3.256, 7.017, 1.94], [6.857, 10.531, 9.84], [12.284, 3.331, 6.007], [11.913, 2.803, 14.072], [10.254, 13.15, 0.453]], "Te": [[5.059, 8.58, 12.108], [5.005, 6.972, 4.389], [1.741, 7.536, 14.219], [6.96, 3.585, 2.934], [7.068, 7.211, 0.73], [5.289, 10.484, 3.316], [1.058, 13.766, 11.304], [12.728, 13.894, 1.696], [1.852, 0.606, 2.608], [7.956, 14.066, 12.336], [13.592, 1.001, 12.346], [13.333, 9.642, 13.41], [1.07, 1.308, 9.007], [5.801, 6.296, 8.155], [10.529, 5.394, 9.326], [8.632, 8.234, 9.587], [13.568, 4.908, 12.599], [9.737, 8.491, 6.097], [13.068, 7.575, 1.39], [2.276, 3.211, 14.373], [1.579, 4.964, 3.123], [10.922, 12.71, 5.167], [8.697, 12.196, 8.476], [5.222, 9.45, 0.723], [5.177, 0.048, 4.501], [10.164, 2.012, 11.486], [8.713, 7.901, 3.576], [10.909, 2.093, 3.704], [3.42, 0.216, 7.969], [5.234, 5.112, 0.322], [11.398, 12.618, 10.789], [6.679, 13.62, 6.661], [2.079, 5.758, 10.226], [9.587, 0.99, 0.352], [1.802, 7.647, 6.993], [14.69, 12.948, 4.2], [14.258, 4.98, 7.999], [4.307, 1.45, 11.857], [13.121, 8.633, 9.351], [0.653, 3.117, 11.498], [14.289, 12.616, 7.788], [9.553, 4.97, 0.483], [5.335, 0.711, 0.661], [8.107, 12.461, 2.551], [4.391, 12.255, 13.152], [3.428, 3.446, 6.374], [14.625, 2.068, 5.08], [9.008, 0.812, 5.387], [13.694, 9.57, 5.296], [5.035, 10.364, 7.698], [1.349, 8.864, 3.057], [2.329, 12.242, 5.096], [6.805, 4.773, 11.669], [9.462, 9.367, 0.879], [13.519, 2.734, 1.532], [5.67, 13.266, 10.927], [8.916, 4.869, 6.379], [11.471, 1.405, 7.881], [12.558, 5.865, 3.655], [7.066, 2.204, 8.841], [2.84, 12.662, 9.377], [12.463, 13.259, 13.283], [10.842, 6.678, 12.377], [8.733, 10.393, 13.168], [1.858, 9.955, 10.965], [1.604, 11.951, 0.446]]}}, "structure_relaxed_by_dft": {"cubic_cell_side_angstrom": 15.161, "positions_angstrom": {"Ge": [[5.22, 3.879, 9.972], [3.588, 14.914, 14.064], [3.816, 6.16, 6.816], [3.345, 9.414, 5.018], [8.942, 3.425, 10.199], [0.701, 3.194, 6.871], [11.101, 7.48, 15.126]], "Sb": [[3.74, 8.333, 9.806], [9.558, 5.189, 3.603], [14.442, 11.84, 10.553], [3.604, 2.892, 2.197], [6.918, 2.993, 5.692], [8.083, 7.624, 12.555], [12.633, 3.017, 10.132], [15.116, 8.203, 11.829], [12.366, 11.041, 7.188], [7.614, 0.338, 2.909], [3.706, 13.162, 2.96], [3.935, 6.256, 13.111], [8.587, 11.686, 5.743], [6.858, 1.697, 13.842], [0.255, 4.916, 0.679], [12.961, 7.306, 5.676], [11.385, 9.656, 11.503], [1.119, 15.12, 0.066], [14.285, 11.789, 2.158], [3.36, 7.222, 1.979], [7.142, 10.639, 10.221], [12.189, 3.41, 6.092], [12.168, 2.862, 14.22], [10.254, 13.484, 0.545]], "Te": [[5.309, 8.705, 12.6], [4.968, 7.175, 4.706], [1.895, 7.521, 14.596], [7.191, 3.751, 2.899], [7.215, 7.525, 0.746], [5.348, 10.66, 3.57], [0.992, 14.113, 11.396], [12.775, 14.177, 1.766], [1.902, 0.669, 2.76], [8.033, 14.455, 12.815], [13.788, 0.963, 12.685], [13.581, 10.01, 13.482], [0.567, 0.899, 8.055], [5.754, 6.163, 8.558], [10.802, 5.026, 9.256], [8.726, 8.243, 9.858], [13.939, 4.779, 12.859], [10.279, 8.159, 6.122], [13.4, 8.018, 1.075], [2.384, 3.269, 14.803], [1.808, 5.059, 3.167], [11.079, 12.986, 5.549], [8.838, 12.26, 8.633], [5.411, 9.724, 0.876], [5.27, 15.003, 4.669], [10.446, 1.726, 11.44], [9.065, 8.138, 3.655], [10.913, 2.12, 3.861], [3.434, 0.743, 8.453], [5.451, 5.336, 0.172], [11.717, 13.004, 10.895], [6.75, 13.63, 6.749], [1.521, 5.425, 9.945], [9.677, 1.082, 0.55], [1.925, 7.815, 7.564], [14.888, 13.494, 4.308], [14.563, 5.065, 8.175], [4.406, 1.563, 12.327], [13.478, 8.763, 9.562], [0.994, 3.36, 11.79], [14.621, 12.595, 7.858], [9.832, 5.297, 0.498], [5.309, 0.504, 0.816], [8.316, 12.755, 2.621], [4.359, 12.508, 13.336], [3.243, 3.602, 6.45], [14.563, 2.901, 4.665], [9.011, 0.89, 5.491], [13.981, 9.841, 5.197], [5.095, 10.32, 8.318], [1.503, 9.041, 3.061], [2.135, 12.462, 5.232], [7.238, 4.595, 11.807], [9.693, 9.636, 0.689], [13.727, 2.657, 1.418], [5.867, 13.575, 11.309], [8.582, 5.065, 6.37], [12.527, 1.227, 7.833], [12.966, 6.137, 3.136], [7.074, 2.146, 8.858], [2.9, 13.399, 9.491], [12.592, 13.721, 13.429], [11.169, 6.959, 12.564], [8.895, 10.438, 13.281], [1.891, 10.167, 11.2], [1.457, 12.321, 0.581]]}}, "structure_as_vasp_had_left_it": {"cubic_cell_side_angstrom": 15.123, "positions_angstrom": {"Ge": [[5.215, 3.957, 9.727], [3.69, 14.85, 13.909], [3.818, 6.135, 6.681], [3.291, 9.447, 4.945], [8.932, 3.718, 10.373], [0.802, 3.134, 7.045], [11.049, 7.332, 0.09]], "Sb": [[3.881, 8.342, 9.678], [9.409, 4.981, 3.551], [14.457, 11.628, 10.447], [3.421, 2.866, 2.106], [7.114, 3.002, 5.922], [8.052, 7.672, 12.588], [12.567, 3.29, 9.913], [0.081, 8.003, 11.772], [12.386, 11.11, 7.177], [7.595, 0.461, 2.884], [3.725, 13.137, 2.825], [3.874, 6.179, 13.068], [8.587, 11.681, 5.746], [6.867, 1.728, 13.622], [0.218, 4.95, 0.551], [12.488, 7.372, 6.092], [11.404, 9.626, 11.608], [1.181, 14.864, 14.931], [14.295, 11.583, 1.918], [3.292, 7.137, 1.98], [7.131, 10.71, 10.177], [12.429, 3.429, 5.889], [12.058, 2.887, 14.353], [10.273, 13.408, 0.491]], "Te": [[5.251, 8.675, 12.638], [4.926, 7.172, 4.546], [1.808, 7.518, 14.499], [6.881, 3.698, 3.096], [7.165, 7.318, 0.786], [5.337, 10.635, 3.509], [1.066, 14.03, 11.365], [12.835, 14.062, 1.709], [1.807, 0.545, 2.516], [8.106, 14.483, 12.594], [13.695, 1.071, 12.727], [13.584, 9.888, 13.496], [1.034, 1.462, 9.06], [5.871, 6.185, 8.273], [10.734, 5.484, 9.507], [8.617, 8.221, 9.867], [13.86, 4.931, 12.83], [9.89, 8.647, 6.162], [13.302, 7.577, 1.468], [2.316, 3.207, 14.598], [1.634, 5.003, 3.152], [11.101, 12.944, 5.45], [8.854, 12.337, 8.596], [5.339, 9.569, 0.842], [5.258, 15.071, 4.58], [10.519, 2.071, 11.584], [8.794, 8.047, 3.695], [10.894, 2.073, 3.72], [3.355, 0.34, 8.064], [5.315, 5.205, 0.273], [11.744, 12.877, 10.839], [6.71, 13.738, 6.703], [1.761, 5.787, 10.052], [9.708, 1.059, 0.296], [1.962, 7.814, 7.547], [14.821, 13.221, 4.143], [14.359, 5.073, 7.786], [4.406, 1.522, 12.106], [13.518, 8.808, 9.545], [0.957, 3.603, 11.708], [14.648, 12.654, 7.828], [9.652, 5.153, 0.46], [5.323, 0.619, 0.708], [8.318, 12.805, 2.548], [4.569, 12.462, 13.249], [3.277, 3.602, 6.309], [14.74, 2.034, 5.014], [9.047, 0.84, 5.426], [13.907, 9.625, 5.289], [5.156, 10.446, 8.174], [1.431, 9.03, 3.008], [2.184, 12.424, 5.129], [6.991, 4.757, 11.79], [9.626, 9.455, 0.918], [13.65, 2.841, 1.606], [5.925, 13.58, 11.127], [9.098, 4.848, 6.466], [11.679, 1.567, 7.859], [12.611, 5.899, 3.647], [7.262, 2.225, 8.984], [2.92, 13.048, 9.56], [12.665, 13.691, 13.321], [11.104, 6.876, 12.6], [9.013, 10.423, 13.387], [1.981, 10.093, 11.166], [1.614, 12.105, 0.489]]}}, "notes_on_the_results": {"why_null": "Values of hse06_gap_between_levels_at_gamma_ev, youngs_modulus_gpa, bulk_modulus_gpa and shear_modulus_gpa that aren't known to be sound are left out."}, "run_times": ["melt and quench on a learned NEP in LAMMPS, and an anneal on PET-MAD-S 1.6, 6 runs (97 to 103 atoms): 780 to 1,271 s each on 4 vCPUs (AMD EPYC).", "r²SCAN+rVV10 relaxation in our DFT code, 4 runs (97 to 103 atoms): 154 to 393 s each on 8 vCPUs (AMD EPYC).", "r²SCAN optical spectrum and HSE06 levels in our DFT code, 4 runs (97 to 103 atoms): 118 to 173 s each on 16 vCPUs (AMD EPYC)."]}